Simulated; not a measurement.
{"material": "amorphous Al₀.₇Ti₀.₃O₁.₆₅ on 4H-SiC", "family": "amorphous insulators on GaN and silicon carbide", "design": {"channel": "4H-SiC", "host": "Al", "guest": "Ti", "share": 0.3, "nitrogen": 0}, "what": "one cell of amorphous Al₀.₇Ti₀.₃O₁.₆₅", "formula": "Al30Ti13O71", "method": "Quenched from the melt with the learned potential PET-MAD, which also gave the vibrations, and relaxed with its cell in r²SCAN (our DFT code). The gap with vibrations is from one snapshot, so its difference from the gap at rest is noisy. A gap is at Γ. It passes over one filled level for every 20 anions, and up to as many empty ones that are spread over fewer than ten atoms. The optical permittivity is from r²SCAN in VASP.", "check_against_measurements": {"summary": "Barriers for holes were compared with 18 photoemission values from three groups, mostly of simple oxides on GaN. A change of insulator within one group's values was 0.63 eV off, against 1.03 eV for predicting no change, but among the metal oxides alone it was hardly better than predicting no change. Barriers for electrons failed the same check (1.6 eV off, no better than no change), and oxynitrides, the interface's own dipole and the other properties are unchecked.", "properties": {"barrier for holes": {"bar": "missed, with an error in a change of 0.63 eV, where 0.5 was allowed and predicting no change gives 1.03", "least_change_taken_as_resolved": "0.65 eV"}}, "failed": {"barrier for electrons": "an error in a change of 1.63 eV, against a bar of 0.50 and 1.60 for predicting no change"}}, "known_limit": "Against 12 measured cases on GaN and SiC, ten of this method's conduction edges were within about 0.8 eV, as often high as low. MgO's was about 3 eV too low, and that of an oxide of Al and Ti 1.5 eV too high. So a change in the barrier for electrons between insulators was no better than predicting none.", "caveats": ["By our own rule, a cell is partly crystallised if its cations' strongest Bragg peak is over half a perfect crystal's. Glassy ones have 0.15 to 0.4 of it, and some lie between.", "The hybrid's gaps of these glasses can miss those of real films by about 2 eV either way. Silica's is 9.9 eV against a measured 8.9 (Afanas'ev and Stesmans, 2000), and MgO's barriers on GaN are 2.3 eV for holes and 0.1 for electrons, against a measured 1.2 and 2.8 (Supardan and colleagues, 2019)."], "quench_ps": 13.8, "partly_crystallised": false, "density_g_cm3": 2.961, "optical_permittivity_zz": 3.196, "gap_ev": {"r2scan": 3.428, "hse06": 4.747, "dielectric_dependent_pbe0": 6.173, "dielectric_dependent_pbe0_with_vibrations": 5.803}, "cations": {"Al": {"anions_around": 4.433, "median_bond_angstrom": 1.801}, "Ti": {"anions_around": 5.231, "median_bond_angstrom": 1.923}}, "largest_force_left_ev_angstrom": 0.049, "structure_from_learned_potential": {"lattice_angstrom": [[11.292, 0.0, 0.0], [0.0, 11.292, 0.0], [0.0, 0.0, 11.292]], "sites_fractional": [["O", 0.8084, 0.3976, 0.6986], ["O", 0.3915, 0.0314, 0.7171], ["O", 0.5412, 0.9273, 0.3334], ["O", 0.2297, 0.4526, 0.6596], ["Al", 0.7091, 0.8349, 0.0794], ["Al", 0.2754, 0.0284, 0.456], ["Al", 0.6855, 0.1526, 0.6663], ["Al", 0.409, 0.0326, 0.8713], ["O", 0.9452, 0.2438, 0.8357], ["O", 0.8474, 0.4036, 0.9954], ["O", 0.5216, 0.0965, 0.1615], ["Al", 0.6037, 0.7915, 0.325], ["O", 0.9615, 0.1446, 0.4147], ["O", 0.5135, 0.3649, 0.022], ["O", 0.05, 0.4791, 0.831], ["Ti", 0.8036, 0.5834, 0.0056], ["Al", 0.5185, 0.822, 0.858], ["O", 0.9325, 0.3673, 0.224], ["O", 0.8698, 0.1409, 0.1244], ["Al", 0.9896, 0.0447, 0.0822], ["O", 0.0506, 0.6602, 0.6577], ["Al", 0.8463, 0.2968, 0.1141], ["O", 0.7346, 0.792, 0.2308], ["Al", 0.5126, 0.5184, 0.9514], ["O", 0.1379, 0.2594, 0.2989], ["O", 0.7154, 0.9868, 0.0512], ["Al", 0.2017, 0.1843, 0.9653], ["O", 0.894, 0.4034, 0.4278], ["O", 0.0823, 0.1659, 0.0554], ["O", 0.5361, 0.5643, 0.6636], ["O", 0.5155, 0.703, 0.2316], ["O", 0.5631, 0.8067, 0.0239], ["O", 0.3574, 0.6799, 0.623], ["Al", 0.0116, 0.0093, 0.3551], ["O", 0.259, 0.7241, 0.0484], ["O", 0.7002, 0.2752, 0.1717], ["O", 0.7605, 0.2096, 0.5418], ["O", 0.3102, 0.0742, 0.3109], ["O", 0.4378, 0.5735, 0.0846], ["Al", 0.1045, 0.6658, 0.3738], ["Ti", 0.9116, 0.7837, 0.2508], ["Al", 0.6543, 0.1328, 0.4413], ["O", 0.3779, 0.9299, 0.5092], ["Ti", 0.2021, 0.406, 0.5034], ["O", 0.3847, 0.4726, 0.8489], ["O", 0.6867, 0.1971, 0.9405], ["O", 0.6003, 0.2756, 0.7153], ["O", 0.1704, 0.7573, 0.4787], ["Al", 0.4509, 0.3367, 0.3615], ["O", 0.9282, 0.888, 0.1227], ["Ti", 0.2208, 0.4493, 0.8165], ["Al", 0.0757, 0.1404, 0.5388], ["Ti", 0.5697, 0.285, 0.8849], ["O", 0.6192, 0.4493, 0.8503], ["O", 0.2375, 0.1289, 0.5782], ["O", 0.0994, 0.7578, 0.2431], ["O", 0.2434, 0.6493, 0.8149], ["Al", 0.5584, 0.5523, 0.1931], ["Al", 0.6222, 0.5386, 0.4237], ["O", 0.3418, 0.354, 0.4669], ["Ti", 0.4449, 0.2326, 0.1022], ["Al", 0.4839, 0.9613, 0.6142], ["O", 0.549, 0.23, 0.401], ["Al", 0.6989, 0.0456, 0.9077], ["O", 0.7162, 0.544, 0.2973], ["O", 0.0423, 0.0799, 0.6855], ["O", 0.3699, 0.8746, 0.9035], ["Ti", 0.7023, 0.1161, 0.1761], ["O", 0.9456, 0.6432, 0.3586], ["O", 0.038, 0.7423, 0.8873], ["O", 0.2387, 0.0709, 0.8658], ["Al", 0.9339, 0.0938, 0.7981], ["Al", 0.6384, 0.4411, 0.694], ["O", 0.6064, 0.0515, 0.5745], ["O", 0.8548, 0.5776, 0.8469], ["Al", 0.3995, 0.5996, 0.7564], ["O", 0.9169, 0.8877, 0.3621], ["O", 0.9375, 0.9963, 0.9223], ["O", 0.0754, 0.299, 0.5209], ["O", 0.2099, 0.3117, 0.884], ["Al", 0.9563, 0.8442, 0.9713], ["Al", 0.8049, 0.359, 0.5441], ["Ti", 0.9044, 0.3937, 0.8387], ["Al", 0.1898, 0.8442, 0.1488], ["Al", 0.1918, 0.1484, 0.2115], ["Al", 0.5106, 0.7027, 0.592], ["O", 0.4475, 0.1767, 0.9208], ["O", 0.5676, 0.9765, 0.8601], ["O", 0.8087, 0.7612, 0.9813], ["Ti", 0.874, 0.5117, 0.2899], ["Al", 0.9967, 0.6246, 0.796], ["O", 0.6749, 0.4475, 0.5342], ["O", 0.3933, 0.3129, 0.2211], ["Al", 0.432, 0.9935, 0.2498], ["O", 0.595, 0.6947, 0.4578], ["O", 0.1216, 0.9993, 0.4614], ["O", 0.1928, 0.8692, 0.7259], ["O", 0.7307, 0.0727, 0.3217], ["O", 0.5362, 0.8261, 0.6861], ["Al", 0.0013, 0.2922, 0.3629], ["Ti", 0.4264, 0.7403, 0.0913], ["O", 0.0917, 0.0161, 0.2181], ["O", 0.2957, 0.1585, 0.0888], ["O", 0.3458, 0.8767, 0.1782], ["Ti", 0.1913, 0.7304, 0.629], ["O", 0.6528, 0.5611, 0.0585], ["O", 0.49, 0.6673, 0.8696], ["Ti", 0.2138, 0.7886, 0.9041], ["Ti", 0.2188, 0.0309, 0.7108], ["O", 0.5116, 0.4815, 0.3305], ["O", 0.7772, 0.0724, 0.7674], ["O", 0.1234, 0.8951, 0.0143], ["O", 0.1565, 0.524, 0.4053], ["O", 0.89, 0.6002, 0.1413]]}, "structure_after_r2scan": {"lattice_angstrom": [[11.05, -0.068, 0.037], [-0.068, 11.373, 0.366], [0.037, 0.366, 11.47]], "sites_fractional": [["O", 0.8015, 0.4174, 0.6943], ["O", 0.4116, 0.0342, 0.7199], ["O", 0.5318, 0.9107, 0.333], ["O", 0.2346, 0.4629, 0.6578], ["Al", 0.7141, 0.8337, 0.0845], ["Al", 0.2747, 0.0245, 0.4626], ["Al", 0.6879, 0.1583, 0.6634], ["Al", 0.4278, 0.0198, 0.8727], ["O", 0.9398, 0.2622, 0.8208], ["O", 0.8539, 0.4056, 0.9991], ["O", 0.5071, 0.0921, 0.1603], ["Al", 0.5991, 0.7806, 0.3206], ["O", 0.9568, 0.1576, 0.4334], ["O", 0.5001, 0.3506, 0.0207], ["O", 0.0493, 0.4846, 0.832], ["Ti", 0.8137, 0.5818, 0.0094], ["Al", 0.5359, 0.8128, 0.8536], ["O", 0.9152, 0.3652, 0.2418], ["O", 0.8657, 0.1555, 0.1239], ["Al", 0.9839, 0.0602, 0.1004], ["O", 0.0527, 0.6723, 0.6583], ["Al", 0.8358, 0.3072, 0.125], ["O", 0.7393, 0.7934, 0.2369], ["Al", 0.5127, 0.5071, 0.9516], ["O", 0.1382, 0.28, 0.3144], ["O", 0.7098, 0.9863, 0.0618], ["Al", 0.1904, 0.162, 0.9464], ["O", 0.9011, 0.4215, 0.438], ["O", 0.0422, 0.1147, 0.9643], ["O", 0.5333, 0.5634, 0.6718], ["O", 0.5207, 0.6952, 0.2215], ["O", 0.5784, 0.7915, 0.0154], ["O", 0.3583, 0.6845, 0.6247], ["Al", 0.0088, 0.0367, 0.3614], ["O", 0.2632, 0.711, 0.0433], ["O", 0.6844, 0.2735, 0.1662], ["O", 0.7545, 0.2279, 0.536], ["O", 0.3071, 0.0608, 0.314], ["O", 0.4434, 0.5647, 0.0819], ["Al", 0.1038, 0.6743, 0.3769], ["Ti", 0.9163, 0.8048, 0.2594], ["Al", 0.659, 0.1425, 0.4399], ["O", 0.3753, 0.9282, 0.5265], ["Ti", 0.2041, 0.4138, 0.5073], ["O", 0.375, 0.4711, 0.8561], ["O", 0.6952, 0.1854, 0.94], ["O", 0.5975, 0.2721, 0.7213], ["O", 0.1731, 0.7663, 0.4727], ["Al", 0.4386, 0.3259, 0.3544], ["O", 0.9369, 0.9064, 0.1234], ["Ti", 0.2152, 0.4375, 0.8114], ["Al", 0.0793, 0.1459, 0.5515], ["Ti", 0.576, 0.2714, 0.8877], ["O", 0.6187, 0.4376, 0.8538], ["O", 0.2487, 0.1293, 0.5749], ["O", 0.1026, 0.7663, 0.243], ["O", 0.2419, 0.6531, 0.8138], ["Al", 0.566, 0.5475, 0.1881], ["Al", 0.6055, 0.5299, 0.4168], ["O", 0.3443, 0.3609, 0.4678], ["Ti", 0.4252, 0.2229, 0.0948], ["Al", 0.4946, 0.9601, 0.6167], ["O", 0.5379, 0.2208, 0.3966], ["Al", 0.7293, 0.0328, 0.9039], ["O", 0.7104, 0.5467, 0.2966], ["O", 0.0606, 0.0884, 0.7039], ["O", 0.3849, 0.8613, 0.9025], ["Ti", 0.6923, 0.1148, 0.1727], ["O", 0.9408, 0.6574, 0.3583], ["O", 0.0383, 0.7473, 0.8852], ["O", 0.2588, 0.0537, 0.8689], ["Al", 0.949, 0.1038, 0.8186], ["Al", 0.6323, 0.4399, 0.6963], ["O", 0.6165, 0.0543, 0.5732], ["O", 0.8532, 0.5888, 0.85], ["Al", 0.3958, 0.6009, 0.7612], ["O", 0.9214, 0.9074, 0.3611], ["O", 0.8873, 0.9703, 0.9003], ["O", 0.0793, 0.3041, 0.5336], ["O", 0.204, 0.2898, 0.8581], ["Al", 0.9612, 0.8487, 0.9745], ["Al", 0.8001, 0.3748, 0.5471], ["Ti", 0.895, 0.4027, 0.8377], ["Al", 0.2011, 0.8217, 0.1332], ["Al", 0.216, 0.1803, 0.2378], ["Al", 0.5152, 0.7008, 0.5922], ["O", 0.4518, 0.1585, 0.9336], ["O", 0.5895, 0.9663, 0.8564], ["O", 0.8225, 0.7561, 0.0054], ["Ti", 0.8736, 0.5206, 0.2927], ["Al", 0.0002, 0.633, 0.7976], ["O", 0.6585, 0.4461, 0.5334], ["O", 0.3636, 0.2795, 0.2289], ["Al", 0.4246, 0.9795, 0.2481], ["O", 0.5833, 0.6822, 0.4525], ["O", 0.1161, 0.0096, 0.4698], ["O", 0.2016, 0.8719, 0.7266], ["O", 0.7245, 0.0772, 0.3207], ["O", 0.5479, 0.8205, 0.6828], ["Al", 0.9975, 0.3044, 0.3771], ["Ti", 0.4321, 0.7302, 0.0784], ["O", 0.0796, 0.0728, 0.2231], ["O", 0.2576, 0.1733, 0.0833], ["O", 0.3505, 0.8701, 0.1647], ["Ti", 0.1957, 0.7429, 0.6235], ["O", 0.6601, 0.5452, 0.0573], ["O", 0.4952, 0.6594, 0.8697], ["Ti", 0.2152, 0.7857, 0.8939], ["Ti", 0.2356, 0.0327, 0.7122], ["O", 0.5058, 0.4674, 0.3164], ["O", 0.7901, 0.0969, 0.7609], ["O", 0.1271, 0.8833, 0.0088], ["O", 0.1552, 0.533, 0.4066], ["O", 0.9038, 0.583, 0.1432]]}, "run_times": ["r²SCAN and HSE06 on the channel's crystal in our DFT code (8 atoms): 8 s on 16 vCPUs (Intel Xeon).", "melt, quench and vibrations of the glass with PET-MAD, 6 runs (114 atoms): 2,612 to 3,048 s each on 4 vCPUs (AMD EPYC).", "r²SCAN relaxation of the glass in our DFT code, 6 runs (114 atoms): 104 to 600 s each on 16 vCPUs (AMD EPYC, Intel Xeon).", "levels of the glass in our DFT code, once with HSE06 and twice with dielectric-dependent PBE0, 6 runs (114 atoms): 201 to 953 s each on 16 vCPUs (AMD EPYC).", "melt and quench of the insulator on the channel with PET-MAD, 10 runs (286 atoms): 925 to 2,164 s each on 16 vCPUs (AMD EPYC, Intel Xeon).", "r²SCAN relaxation of the stack in our DFT code, 10 runs (382 atoms): 219 to 510 s each on 16 vCPUs (Intel Xeon)."]}